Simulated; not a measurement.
{"formula": "Rb2ScUSe4", "space_group": "P2/m", "property": "Bader charges", "method": {"name": "r²SCAN+rVV10, with Bader's analysis of the density", "program": "our DFT code", "known_error": "In our tests on over 100 crystals, our DFT code's and VASP's mean charges of an element differed by 0.01 e in the median, and by about 0.3 e at most, in perchlorates, where our DFT code's match a calculation with all the electrons."}, "notes": ["A Bader charge is not an oxidation state: in a salt it's usually smaller, and in an alloy it also counts how the atoms share the space.", "Our own script averages the atoms' charges, and gives any maximum of the density on a bond between two like atoms of a non-metal or metalloid to those atoms.", "Electrons between the atoms, as in an electride, count as an atom's unless the density has a maximum there.", "The values leave out spin–orbit coupling.", "The remaining notes are on the crystal's structure and ground state.", "A partly filled 5f shell has several states in r²SCAN, and a calculation can end in one that is up to 0.1 eV per atom above the lowest, with another gap and another ranking of the magnetic orders.", "The ground state's moments on uranium are the spins alone, without the orbital moments that spin–orbit coupling brings. The real moments on uranium, and their order, may be quite different, or they may vanish.", "r²SCAN puts the filled 5f levels of uranium too high and the empty ones too low, which can close a gap, and then makes its magnetic order unreliable.", "r²SCAN+rVV10 can give a metal moments that are too large, or that the real one lacks, and can choose the wrong order."], "caution": "The crystal's structure or ground state is in some doubt; see the notes after the results.", "structure": {"cell": {"a": 7.205, "b": 4.171, "c": 8.237, "beta": 106.89}, "sites": [["Rb", "1a", 0, 0, 0], ["Rb", "1e", 0.5, 0.5, 0], ["Sc", "1f", 0, 0.5, 0.5], ["U", "1g", 0.5, 0, 0.5], ["Se", "2m", 0.2157, 0, 0.6909], ["Se", "2n", 0.2503, 0.5, 0.3017]], "relaxed_in": "r²SCAN+rVV10", "starting_structure": "a calculated one from the Alexandria database"}, "values": {"mean_charges_e": {"Rb": 0.78, "Sc": 1.81, "U": 1.85, "Se": -1.3}, "mean_basin_volumes_Å3": {"Rb": 28.0, "Sc": 11.5, "U": 22.4, "Se": 36.7}}, "ground_state": {"method": "r²SCAN+rVV10", "program": "our DFT code", "energy_above_hull_meV_per_atom": 19, "magnetic_order": "ferromagnetic", "kind_of_order_is_decided_in_this_method": false}, "notes_on_the_results": {"notes": ["The remaining notes are on the crystal's structure and ground state.", "The magnetic order is undecided, since the lowest states are too close to rank with confidence.", "The ground state's bands, in r²SCAN+rVV10, touch or overlap only slightly, and that functional can close a real gap.", "Spin–orbit coupling takes the ground state's density of states at the Fermi level from 0.07 to 0.11 per eV per atom."]}, "run_times": {"this_property": ["Our DFT code, r²SCAN+rVV10 single point with Bader charges (8 atoms, 384 k-points, spin-polarised): 10 min on 16 vCPUs (Intel Xeon)."]}}